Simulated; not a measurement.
{"formula": "MgGa12Al6", "space_group": "R-3", "property": "Bader charges", "method": {"name": "r²SCAN, with Bader's analysis of the density", "program": "our DFT code", "known_error": "In our tests on over 100 crystals, our DFT code's and VASP's mean charges of an element differed by 0.01 e in the median, and by about 0.3 e at most, in perchlorates, where our DFT code's match a calculation with all the electrons."}, "notes": ["Sites are numbered by element in the order of the structure's list, and are given only where an element's atoms differ by 0.05 e or more.", "A Bader charge is not an oxidation state: in a salt it's usually smaller, and in an alloy it also counts how the atoms share the space.", "Our own script averages the atoms' charges, and gives any maximum of the density on a bond between two like atoms of a non-metal or metalloid to those atoms.", "Electrons between the atoms, as in an electride, count as an atom's unless the density has a maximum there."], "structure": {"cell": {"a": 12.589, "c": 7.082}, "sites": [["Mg", "3a", 0, 0, 0], ["Ga", "18f", 0.0134, 0.1413, 0.6636], ["Ga", "18f", 0.0652, 0.5611, 0.6697], ["Al", "18f", 0.0332, 0.2788, 0.3285]], "relaxed_in": "r²SCAN", "starting_structure": "a calculated one from the Alexandria database"}, "values": {"mean_charges_e": {"Mg": 1.56, "Ga": -0.41, "Al": 0.55}, "charges_of_unlike_sites_e": {"Ga1": -0.38, "Ga2": -0.44}, "mean_basin_volumes_Å3": {"Mg": 6.3, "Ga": 19.3, "Al": 14.3}}, "ground_state": {"method": "r²SCAN", "program": "our DFT code", "energy_above_hull_meV_per_atom": 106, "magnetic_order": "none"}, "run_times": {"this_property": ["Our DFT code, r²SCAN single point with Bader charges (19 atoms, 7×7×7 k-mesh): 23 s on 16 vCPUs (Intel Xeon)."]}}